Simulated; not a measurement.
{"material": "amorphous Mg₀.₇Sc₀.₃O₁.₁₅ on GaN", "family": "amorphous insulators on GaN and silicon carbide", "design": {"channel": "GaN", "host": "Mg", "guest": "Sc", "share": 0.3, "nitrogen": 0}, "what": "one cell of amorphous Mg₀.₇Sc₀.₃O₁.₁₅", "formula": "Mg42Sc18O69", "method": "Quenched from the melt with the learned potential PET-MAD, which also gave the vibrations, and relaxed with its cell in r²SCAN (our DFT code). The gap with vibrations is from one snapshot, so its difference from the gap at rest is noisy. A gap is at Γ. It passes over one filled level for every 20 anions, and up to as many empty ones that are spread over fewer than ten atoms. The optical permittivity is from r²SCAN in VASP.", "check_against_measurements": {"summary": "Barriers for holes were compared with 18 photoemission values from three groups, mostly of simple oxides on GaN. A change of insulator within one group's values was 0.63 eV off, against 1.03 eV for predicting no change, but among the metal oxides alone it was hardly better than predicting no change. Barriers for electrons failed the same check (1.6 eV off, no better than no change), and oxynitrides, the interface's own dipole and the other properties are unchecked.", "properties": {"barrier for holes": {"bar": "missed, with an error in a change of 0.63 eV, where 0.5 was allowed and predicting no change gives 1.03", "least_change_taken_as_resolved": "0.65 eV"}}, "failed": {"barrier for electrons": "an error in a change of 1.63 eV, against a bar of 0.50 and 1.60 for predicting no change"}}, "known_limit": "Against 12 measured cases on GaN and SiC, ten of this method's conduction edges were within about 0.8 eV, as often high as low. MgO's was about 3 eV too low, and that of an oxide of Al and Ti 1.5 eV too high. So a change in the barrier for electrons between insulators was no better than predicting none.", "caveats": ["By our own rule, a cell is partly crystallised if its cations' strongest Bragg peak is over half a perfect crystal's. Glassy ones have 0.15 to 0.4 of it, and some lie between.", "The hybrid's gaps of these glasses can miss those of real films by about 2 eV either way. Silica's is 9.9 eV against a measured 8.9 (Afanas'ev and Stesmans, 2000), and MgO's barriers on GaN are 2.3 eV for holes and 0.1 for electrons, against a measured 1.2 and 2.8 (Supardan and colleagues, 2019)."], "quench_ps": 14.4, "partly_crystallised": false, "density_g_cm3": 3.222, "optical_permittivity_zz": 3.308, "gap_ev": {"r2scan": 3.904, "hse06": 4.862, "dielectric_dependent_pbe0": 6.069, "dielectric_dependent_pbe0_with_vibrations": 5.856}, "cations": {"Mg": {"anions_around": 4.69, "median_bond_angstrom": 2.049}, "Sc": {"anions_around": 5.389, "median_bond_angstrom": 2.073}}, "largest_force_left_ev_angstrom": 0.04, "structure_from_learned_potential": {"lattice_angstrom": [[11.481, 0.0, 0.0], [0.0, 11.481, 0.0], [0.0, 0.0, 11.481]], "sites_fractional": [["Mg", 0.9434, 0.3554, 0.5944], ["Sc", 0.1974, 0.7753, 0.1027], ["Mg", 0.1404, 0.042, 0.0002], ["O", 0.6174, 0.7929, 0.0003], ["O", 0.0174, 0.2833, 0.4474], ["Sc", 0.2441, 0.3186, 0.0852], ["Mg", 0.787, 0.087, 0.2313], ["O", 0.2425, 0.5654, 0.7808], ["Mg", 0.9167, 0.6749, 0.2471], ["Sc", 0.8328, 0.2253, 0.7998], ["O", 0.17, 0.3565, 0.2392], ["Mg", 0.1509, 0.1836, 0.5107], ["O", 0.1346, 0.7052, 0.9539], ["O", 0.6554, 0.9846, 0.3114], ["Mg", 0.2937, 0.0852, 0.7085], ["O", 0.5182, 0.1226, 0.9424], ["Mg", 0.3106, 0.0237, 0.1995], ["O", 0.3512, 0.7325, 0.1813], ["O", 0.8237, 0.4487, 0.5068], ["O", 0.9335, 0.8963, 0.6965], ["O", 0.6199, 0.5326, 0.0241], ["O", 0.0639, 0.4534, 0.6681], ["Sc", 0.9795, 0.8621, 0.5246], ["Mg", 0.7198, 0.1956, 0.5364], ["Mg", 0.319, 0.82, 0.6167], ["O", 0.1035, 0.6641, 0.2063], ["O", 0.2018, 0.1051, 0.3329], ["Mg", 0.9741, 0.6579, 0.977], ["O", 0.1083, 0.2058, 0.0513], ["Sc", 0.4238, 0.5593, 0.7464], ["O", 0.3508, 0.1998, 0.159], ["O", 0.5942, 0.5075, 0.779], ["Mg", 0.2738, 0.7282, 0.8532], ["O", 0.3165, 0.9864, 0.5761], ["O", 0.2479, 0.3476, 0.8866], ["O", 0.8678, 0.8426, 0.2325], ["Mg", 0.6901, 0.1296, 0.9836], ["O", 0.1567, 0.9445, 0.1376], ["O", 0.8455, 0.9622, 0.4707], ["O", 0.4632, 0.6008, 0.3334], ["O", 0.6308, 0.057, 0.5852], ["O", 0.7333, 0.0131, 0.8096], ["Mg", 0.611, 0.6497, 0.8966], ["Mg", 0.8373, 0.7474, 0.7215], ["O", 0.8113, 0.4055, 0.9622], ["O", 0.2746, 0.1028, 0.8891], ["Mg", 0.3945, 0.5674, 0.4946], ["Mg", 0.1968, 0.5197, 0.943], ["Mg", 0.9447, 0.2932, 0.0216], ["Sc", 0.786, 0.8085, 0.0759], ["Mg", 0.2197, 0.3923, 0.7101], ["Mg", 0.8745, 0.9964, 0.9262], ["Mg", 0.0475, 0.4841, 0.1795], ["O", 0.5656, 0.8287, 0.4546], ["O", 0.0694, 0.0289, 0.5282], ["Sc", 0.6454, 0.3982, 0.9031], ["O", 0.9667, 0.5275, 0.3339], ["Sc", 0.8624, 0.377, 0.3418], ["O", 0.3086, 0.8471, 0.9644], ["O", 0.6614, 0.24, 0.8262], ["Mg", 0.4968, 0.2194, 0.0818], ["O", 0.158, 0.191, 0.687], ["O", 0.6726, 0.7428, 0.7606], ["Mg", 0.6035, 0.7243, 0.596], ["Mg", 0.1362, 0.2154, 0.861], ["O", 0.9525, 0.0882, 0.2648], ["O", 0.8529, 0.1605, 0.9639], ["O", 0.481, 0.3508, 0.9773], ["Mg", 0.6297, 0.2655, 0.306], ["Mg", 0.0467, 0.8466, 0.829], ["O", 0.0435, 0.0207, 0.8631], ["Mg", 0.1505, 0.4051, 0.4062], ["Mg", 0.788, 0.9875, 0.6389], ["O", 0.6984, 0.4238, 0.2698], ["O", 0.5937, 0.5664, 0.5272], ["O", 0.4242, 0.1968, 0.7088], ["O", 0.4901, 0.1967, 0.3955], ["Sc", 0.0958, 0.6274, 0.6819], ["Sc", 0.4241, 0.7787, 0.3443], ["O", 0.2959, 0.494, 0.089], ["Mg", 0.9293, 0.114, 0.4356], ["O", 0.6081, 0.3134, 0.5706], ["Mg", 0.3935, 0.2507, 0.8696], ["Mg", 0.7611, 0.4908, 0.1115], ["O", 0.7633, 0.6678, 0.3401], ["Sc", 0.2233, 0.9558, 0.4303], ["Sc", 0.4365, 0.2871, 0.5575], ["Sc", 0.5732, 0.1006, 0.7519], ["O", 0.038, 0.4847, 0.9954], ["Mg", 0.8731, 0.6092, 0.4713], ["O", 0.0267, 0.682, 0.5309], ["Mg", 0.4491, 0.7823, 0.0477], ["Mg", 0.0623, 0.2128, 0.2332], ["O", 0.1797, 0.7917, 0.7207], ["Mg", 0.3272, 0.2225, 0.3294], ["O", 0.8214, 0.3909, 0.7245], ["Mg", 0.5946, 0.9964, 0.1549], ["O", 0.4264, 0.6904, 0.6397], ["O", 0.2895, 0.7759, 0.45], ["O", 0.8519, 0.637, 0.0947], ["O", 0.3889, 0.9579, 0.3389], ["Mg", 0.4523, 0.5108, 0.0267], ["Sc", 0.9407, 0.4562, 0.8359], ["O", 0.9908, 0.2928, 0.8433], ["Mg", 0.6323, 0.8789, 0.8491], ["O", 0.2405, 0.5466, 0.4039], ["O", 0.3753, 0.4391, 0.6269], ["O", 0.2751, 0.2945, 0.4741], ["O", 0.6387, 0.1748, 0.1558], ["O", 0.9351, 0.3414, 0.1857], ["Mg", 0.14, 0.6868, 0.3915], ["O", 0.4298, 0.6431, 0.9126], ["O", 0.7974, 0.7528, 0.5522], ["O", 0.0826, 0.8535, 0.3777], ["Mg", 0.3101, 0.5694, 0.2457], ["O", 0.486, 0.9492, 0.7899], ["O", 0.8695, 0.1567, 0.6335], ["Mg", 0.0145, 0.9349, 0.2455], ["Sc", 0.7432, 0.8373, 0.3886], ["Sc", 0.4003, 0.9915, 0.9354], ["O", 0.7448, 0.9844, 0.0707], ["O", 0.4435, 0.9579, 0.1048], ["Mg", 0.0251, 0.0648, 0.6916], ["Sc", 0.5307, 0.0118, 0.4347], ["O", 0.7781, 0.2102, 0.379], ["Sc", 0.6835, 0.4546, 0.6212], ["Mg", 0.6301, 0.5606, 0.358], ["O", 0.9054, 0.8268, 0.9475], ["O", 0.9549, 0.6393, 0.7932]]}, "structure_after_r2scan": {"lattice_angstrom": [[11.436, 0.174, -0.027], [0.174, 11.708, -0.026], [-0.027, -0.026, 11.297]], "sites_fractional": [["Mg", 0.9504, 0.3689, 0.5947], ["Sc", 0.1963, 0.7814, 0.0985], ["Mg", 0.1374, 0.0486, 0.9983], ["O", 0.6153, 0.7895, 0.0037], ["O", 0.008, 0.2781, 0.447], ["Sc", 0.2408, 0.32, 0.0882], ["Mg", 0.7835, 0.0837, 0.2369], ["O", 0.2436, 0.5618, 0.7748], ["Mg", 0.9152, 0.6724, 0.2438], ["Sc", 0.8381, 0.2308, 0.7983], ["O", 0.1752, 0.3524, 0.2505], ["Mg", 0.1466, 0.1854, 0.5107], ["O", 0.1387, 0.7054, 0.9486], ["O", 0.6516, 0.9826, 0.3109], ["Mg", 0.294, 0.0899, 0.7063], ["O", 0.5171, 0.1205, 0.9432], ["Mg", 0.309, 0.0306, 0.2009], ["O", 0.3478, 0.7339, 0.1788], ["O", 0.8256, 0.4562, 0.5073], ["O", 0.9327, 0.8897, 0.6981], ["O", 0.6158, 0.528, 0.0294], ["O", 0.0928, 0.4564, 0.6113], ["Sc", 0.9827, 0.8634, 0.5244], ["Mg", 0.7197, 0.1912, 0.5402], ["Mg", 0.3196, 0.8221, 0.6166], ["O", 0.0944, 0.6761, 0.1998], ["O", 0.2008, 0.1125, 0.3378], ["Mg", 0.9821, 0.6616, 0.9859], ["O", 0.1093, 0.2092, 0.0514], ["Sc", 0.4288, 0.5594, 0.7446], ["O", 0.3486, 0.2, 0.158], ["O", 0.5973, 0.5026, 0.7834], ["Mg", 0.2764, 0.7248, 0.8466], ["O", 0.3166, 0.9857, 0.5777], ["O", 0.25, 0.3507, 0.8816], ["O", 0.8665, 0.8398, 0.2336], ["Mg", 0.6935, 0.1265, 0.9813], ["O", 0.1567, 0.9489, 0.1355], ["O", 0.8445, 0.9601, 0.47], ["O", 0.4665, 0.6061, 0.3309], ["O", 0.628, 0.0591, 0.5839], ["O", 0.7274, 0.0019, 0.8103], ["Mg", 0.6126, 0.6446, 0.9026], ["Mg", 0.8394, 0.7436, 0.7234], ["O", 0.8067, 0.3964, 0.9741], ["O", 0.2735, 0.1069, 0.8892], ["Mg", 0.3985, 0.5751, 0.4929], ["Mg", 0.1978, 0.5204, 0.9403], ["Mg", 0.9429, 0.2788, 0.029], ["Sc", 0.7852, 0.8084, 0.075], ["Mg", 0.2325, 0.3962, 0.6943], ["Mg", 0.8745, 0.9891, 0.9198], ["Mg", 0.0487, 0.4769, 0.1849], ["O", 0.5635, 0.832, 0.4564], ["O", 0.0683, 0.0281, 0.5282], ["Sc", 0.6401, 0.3921, 0.9098], ["O", 0.9644, 0.5254, 0.3309], ["Sc", 0.8634, 0.3728, 0.3461], ["O", 0.3086, 0.848, 0.9551], ["O", 0.6646, 0.2364, 0.8273], ["Mg", 0.4961, 0.2182, 0.0843], ["O", 0.1506, 0.1865, 0.6875], ["O", 0.6749, 0.7342, 0.7662], ["Mg", 0.6062, 0.7256, 0.5975], ["Mg", 0.1394, 0.2266, 0.8582], ["O", 0.9519, 0.0866, 0.2629], ["O", 0.8576, 0.1533, 0.9577], ["O", 0.4796, 0.3488, 0.9797], ["Mg", 0.6291, 0.2675, 0.3096], ["Mg", 0.0521, 0.843, 0.8287], ["O", 0.0436, 0.0122, 0.8626], ["Mg", 0.1479, 0.4198, 0.4297], ["Mg", 0.787, 0.9833, 0.6404], ["O", 0.6979, 0.422, 0.274], ["O", 0.5944, 0.5705, 0.5303], ["O", 0.4244, 0.1979, 0.7066], ["O", 0.4844, 0.1998, 0.3927], ["Sc", 0.0975, 0.6232, 0.6723], ["Sc", 0.4261, 0.783, 0.3424], ["O", 0.2939, 0.4918, 0.0925], ["Mg", 0.9273, 0.1106, 0.4376], ["O", 0.6137, 0.3172, 0.5627], ["Mg", 0.3932, 0.2483, 0.8708], ["Mg", 0.7579, 0.4932, 0.1186], ["O", 0.7598, 0.6691, 0.3359], ["Sc", 0.2215, 0.9595, 0.4298], ["Sc", 0.4415, 0.2881, 0.5549], ["Sc", 0.5735, 0.0959, 0.7549], ["O", 0.041, 0.4905, 0.0024], ["Mg", 0.8721, 0.6116, 0.4689], ["O", 0.0241, 0.6869, 0.5227], ["Mg", 0.4464, 0.7818, 0.0454], ["Mg", 0.0632, 0.2117, 0.2462], ["O", 0.1765, 0.7846, 0.7115], ["Mg", 0.3153, 0.236, 0.3303], ["O", 0.827, 0.3936, 0.7257], ["Mg", 0.5931, 0.9965, 0.1508], ["O", 0.4273, 0.6942, 0.6463], ["O", 0.2928, 0.7775, 0.4486], ["O", 0.8462, 0.6356, 0.088], ["O", 0.3859, 0.9579, 0.3385], ["Mg", 0.449, 0.509, 0.0284], ["Sc", 0.9253, 0.4605, 0.8614], ["O", 0.9919, 0.3046, 0.8483], ["Mg", 0.6293, 0.8719, 0.8491], ["O", 0.2427, 0.5529, 0.4007], ["O", 0.388, 0.4439, 0.6199], ["O", 0.2707, 0.2967, 0.488], ["O", 0.6403, 0.1738, 0.1569], ["O", 0.9399, 0.3377, 0.1903], ["Mg", 0.1428, 0.6947, 0.3864], ["O", 0.4285, 0.6393, 0.914], ["O", 0.7918, 0.7537, 0.5528], ["O", 0.0865, 0.859, 0.3756], ["Mg", 0.3146, 0.5746, 0.2451], ["O", 0.4855, 0.9495, 0.7884], ["O", 0.8659, 0.1459, 0.6406], ["Mg", 0.0105, 0.9331, 0.2413], ["Sc", 0.7413, 0.8365, 0.3895], ["Sc", 0.3976, 0.9913, 0.9347], ["O", 0.7447, 0.982, 0.0677], ["O", 0.4411, 0.9561, 0.1048], ["Mg", 0.0266, 0.0614, 0.6935], ["Sc", 0.5264, 0.0125, 0.4347], ["O", 0.7768, 0.2068, 0.3809], ["Sc", 0.6845, 0.4551, 0.6211], ["Mg", 0.6324, 0.5618, 0.3592], ["O", 0.9084, 0.822, 0.9475], ["O", 0.9572, 0.6253, 0.7878]]}, "run_times": ["r²SCAN and HSE06 on the channel's crystal in our DFT code (4 atoms): 11 s on 16 vCPUs (Intel Xeon).", "melt, quench and vibrations of the glass with PET-MAD, 6 runs (129 atoms): 1,053 to 1,224 s each on 4 vCPUs (Intel Xeon).", "r²SCAN relaxation of the glass in our DFT code, 6 runs (129 atoms): 95 to 346 s each on 16 vCPUs (AMD EPYC, Intel Xeon).", "levels of the glass in our DFT code, once with HSE06 and twice with dielectric-dependent PBE0, 6 runs (129 atoms): 349 to 527 s each on 16 vCPUs (AMD EPYC).", "melt and quench of the insulator on the channel with PET-MAD, 10 runs (306 atoms): 1,740 to 3,187 s each on 16 vCPUs (AMD EPYC).", "r²SCAN relaxation of the stack in our DFT code, 10 runs (396 atoms): 299 to 756 s each on 16 vCPUs (AMD EPYC, Intel Xeon)."]}